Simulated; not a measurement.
{"series": "Al(CH3CH(CH3)O)I2* → AlI2* + CH3CH(CH3)O*, on the clean faces of conductors", "what_changes": "the face", "about": "These values are gathered from the members' own records, and the series may have further members that aren't given here. A pair of members is compared in the methods that have both. The methods disagree on it if two put it in opposite orders, each by more than any stated margin, and it's otherwise too close to tell if one is within that margin. Signs are counted likewise. A percentage is null where the mean size is within the margin. Agreement between methods doesn't show that they're right.", "quantities": [{"quantity": "the reaction's energy, in eV", "methods_and_checks": ["Plane-wave PAW DFT. rev-vdW-DF2 made the structures and vibrations, from starts that learned potentials proposed, and r²SCAN+rVV10, optB88-vdW and RPBE are single points on those structures. optB88-vdW is close kin to rev-vdW-DF2, so their agreement shows little, and RPBE has no dispersion, so it binds large fragments too weakly. A star marks what is adsorbed. Each fragment is alone in its cell on a clean face, where a film that grows is crowded and rough. Energies are electronic, with no zero-point energy unless they say so. Against 9 binding energies of H, O and small molecules on Ru, Rh and Ir, derived from measurements, the mean absolute error was 0.33 eV (29% of the mean size) in rev-vdW-DF2, 0.49 (43%) in r²SCAN+rVV10, 0.33 (29%) in optB88-vdW and 0.29 (25%) in RPBE. In rev-vdW-DF2, all of them were too strong. RPBE's error is mostly that of NH₃ and two alkanes, which it binds too weakly or not at all. In rev-vdW-DF2, 7 differences between them of over 0.2 eV (0.61 on average) were 25% off, and 100% had the right sign. So rev-vdW-DF2 missed our pass mark (0.2 eV and 25%, with differences under 50% off and 85% right in sign). Trends between faces are barely tested. No measured case had a halogen, a precursor or a large ligand, or was on Mo or a compound. In all 26 whole reactions that were checked against tabulated enthalpies (of metal halides, carbonyls and RuO₄), all four methods put the way from the gaseous precursor to the film too far uphill, by a mean 1.6 to 1.9 eV a molecule (47% to 57% of the mean size). Their spread doesn't show this error, and how it's shared among the steps is unknown."], "members": [{"member": "Al₃Ti(110)", "rev-vdW-DF2": 0.41, "r²SCAN+rVV10": 0.43, "optB88-vdW": 0.45, "RPBE": 0.22}, {"member": "γ-TiAl(110)", "rev-vdW-DF2": 0.34, "r²SCAN+rVV10": 0.39, "optB88-vdW": 0.38, "RPBE": 0.22}], "agreement": {"margin": 0.05, "all methods but RPBE": {"on_each_member's_sign": {"agree": 2, "disagree": 0}, "on_each_pair's_order": {"agree": 0, "disagree": 0, "too_close_to_tell": 1}}, "all methods": {"on_each_member's_sign": {"agree": 2, "disagree": 0}, "on_each_pair's_order": {"agree": 0, "disagree": 0, "too_close_to_tell": 1}}, "r²SCAN+rVV10 against rev-vdW-DF2": {"on_each_member's_sign": {"agree": 2, "disagree": 0}, "on_each_pair's_order": {"agree": 0, "disagree": 0, "too_close_to_tell": 1}, "mean_difference": 0.035, "mean_absolute_difference_as_percent_of_the_mean_size": 9.3, "mean_absolute_difference_in_changes_between_members_as_percent_of_their_mean_size": 42.9}, "optB88-vdW against rev-vdW-DF2": {"on_each_member's_sign": {"agree": 2, "disagree": 0}, "on_each_pair's_order": {"agree": 1, "disagree": 0}, "mean_difference": 0.04, "mean_absolute_difference_as_percent_of_the_mean_size": 10.7, "mean_absolute_difference_in_changes_between_members_as_percent_of_their_mean_size": 0.0}, "RPBE against rev-vdW-DF2": {"on_each_member's_sign": {"agree": 2, "disagree": 0}, "on_each_pair's_order": {"agree": 0, "disagree": 0, "too_close_to_tell": 1}, "mean_difference": -0.155, "mean_absolute_difference_as_percent_of_the_mean_size": 41.3, "mean_absolute_difference_in_changes_between_members_as_percent_of_their_mean_size": 100.0}}}, {"quantity": "the barrier, as the rise from the reactants to the highest of them, the top and the products, in eV", "methods_and_checks": ["Plane-wave PAW DFT. rev-vdW-DF2 made the structures and vibrations, from starts that learned potentials proposed, and r²SCAN+rVV10, optB88-vdW and RPBE are single points on those structures. optB88-vdW is close kin to rev-vdW-DF2, so their agreement shows little, and RPBE has no dispersion, so it binds large fragments too weakly. A star marks what is adsorbed. Each fragment is alone in its cell on a clean face, where a film that grows is crowded and rough. Energies are electronic, with no zero-point energy unless they say so. Against 15 barriers of small molecules on Ru, Rh, Ir and NiAl, derived from measurements (three are those of functionals that match molecular beams, one of them RPBE), the mean absolute error was 0.41 eV (46% of the mean size) in rev-vdW-DF2, 0.50 (55%) in r²SCAN+rVV10, 0.35 (39%) in optB88-vdW and 0.16 (18%) in RPBE. On average rev-vdW-DF2 put the 7 from the gas 0.56 eV (77%) too low, the 5 splittings on the surface 0.29 eV (31%) too low and the 3 recombinations 0.28 eV (22%) too high. In rev-vdW-DF2, 29 differences between them of over 0.2 eV (0.87 on average) were 58% off, and 86% had the right sign. So rev-vdW-DF2 missed our pass mark (0.2 eV and 25%, with differences under 50% off and 85% right in sign). RPBE met it. Trends between faces are barely tested. No measured case had a halogen, a precursor or a large ligand, or was on Mo or a silicide. In all 26 whole reactions that were checked against tabulated enthalpies (of metal halides, carbonyls and RuO₄), all four methods put the way from the gaseous precursor to the film too far uphill, by a mean 1.6 to 1.9 eV a molecule (47% to 57% of the mean size). Their spread doesn't show this error, and how it's shared among the steps is unknown."], "members": [{"member": "Al₃Ti(110)", "rev-vdW-DF2": 0.8, "r²SCAN+rVV10": 0.9, "optB88-vdW": 0.83, "RPBE": 0.79}, {"member": "γ-TiAl(110)", "rev-vdW-DF2": 0.78, "r²SCAN+rVV10": 0.9, "optB88-vdW": 0.8, "RPBE": 0.78}], "agreement": {"margin": 0.05, "all methods but RPBE": {"on_each_member's_sign": {"agree": 2, "disagree": 0}, "on_each_pair's_order": {"agree": 0, "disagree": 0, "too_close_to_tell": 1}}, "all methods": {"on_each_member's_sign": {"agree": 2, "disagree": 0}, "on_each_pair's_order": {"agree": 0, "disagree": 0, "too_close_to_tell": 1}}, "r²SCAN+rVV10 against rev-vdW-DF2": {"on_each_member's_sign": {"agree": 2, "disagree": 0}, "on_each_pair's_order": {"agree": 0, "disagree": 0, "too_close_to_tell": 1}, "mean_difference": 0.11, "mean_absolute_difference_as_percent_of_the_mean_size": 13.9, "mean_absolute_difference_in_changes_between_members_as_percent_of_their_mean_size": null}, "optB88-vdW against rev-vdW-DF2": {"on_each_member's_sign": {"agree": 2, "disagree": 0}, "on_each_pair's_order": {"agree": 0, "disagree": 0, "too_close_to_tell": 1}, "mean_difference": 0.025, "mean_absolute_difference_as_percent_of_the_mean_size": 3.2, "mean_absolute_difference_in_changes_between_members_as_percent_of_their_mean_size": null}, "RPBE against rev-vdW-DF2": {"on_each_member's_sign": {"agree": 2, "disagree": 0}, "on_each_pair's_order": {"agree": 0, "disagree": 0, "too_close_to_tell": 1}, "mean_difference": -0.005, "mean_absolute_difference_as_percent_of_the_mean_size": 0.6, "mean_absolute_difference_in_changes_between_members_as_percent_of_their_mean_size": null}}}]}